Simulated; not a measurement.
{"formula": "YFe2Al", "space_group": "Pmma", "property": "magnetic ground state among collinear orders", "method": {"name": "r²SCAN", "program": "dft", "known_error": "On metals of V to Ni other than oxides and halides in our tests, it told rightly whether a magnet has a net moment or is an antiferromagnet in 82 of 96, made strong magnets' net moments 14% too large on average, and gave moments to 13 of 22 that have no magnetic order. Its competing phases and elements may have used one too. Put on one zero, their energies agreed within 0.13 meV per atom in nine of ten, but about one magnetic run in fifty ended in another state."}, "notes": ["The moments are spins alone, and a site's is that within a sphere whose radius is about 0.4 of its atom's shortest bond.", "A label such as Fe1 counts that element's sites, in the structure's order.", "Moments that are too large can reverse the polarisation's sign, as they do in iron.", "r²SCAN puts the magnetic metals Cr, Fe and Co too low in energy beside many of their compounds, so one that has been made can seem unstable, most of all where that element is among its competing phases.", "In our tests r²SCAN made most magnetic metals' net moments too large, a few by over half. A weak moment can be several times too large, and even a large one may not be real."], "caution": "Some of these results are doubtful; see the notes after them.", "structure": {"cell": {"a": 5.029, "b": 3.969, "c": 6.954}, "sites": [["Y", "2e", 0.25, 0, 0.3142], ["Fe", "2b", 0, 0.5, 0], ["Fe", "2e", 0.25, 0, 0.9047], ["Al", "2f", 0.25, 0.5, 0.6715]], "relaxed_in": "r²SCAN", "starting_structure": "a calculated one, made by putting other elements into a structure from the Materials Project or the Crystallography Open Database and relaxing it with the learned potential PET-OMat"}, "values": {"magnetic_order": "ferromagnetic", "kind_of_order_is_decided_in_this_method": false, "net_moment_μB_per_formula_unit": 4.22, "magnetisation_T": 0.71, "site_moments_μB": {"Y": -0.17, "Fe1": 2.49, "Fe2": 2.5, "Al": -0.08}, "spin_polarisation_at_fermi_level_percent": -9, "list_of_orders": [{"order": "parallel spins", "energy_meV_per_magnetic_atom": 0}, {"order": "spins opposed in none of the Fe1–Fe2 pairs at 2.44 Å, none of the Fe2–Fe2 pairs at 2.84 Å and all at 6.16 Å", "energy_meV_per_magnetic_atom": 2.5}, {"order": "spins opposed in 1/4 of the Fe1–Fe2 pairs at 2.44 Å, half of the Fe2–Fe2 pairs at 2.84 Å and half at 6.16 Å", "energy_meV_per_magnetic_atom": 132}, {"order": "spins opposed in all of the Fe1–Fe2 pairs at 2.44 Å, none of the Fe2–Fe2 pairs at 2.84 Å and all at 6.16 Å", "energy_meV_per_magnetic_atom": 396}]}, "ground_state": {"method": "r²SCAN", "program": "dft", "energy_above_hull_meV_per_atom": 3}, "notes_on_the_results": {"notes": ["By their coarse meshes of k-points, the list's energies can be several meV off.", "The polarisation is averaged over about 0.1 eV, and is negative since it favours the minority spin.", "The magnetic order is undecided, since the lowest states are too close to rank with confidence. One of them has opposed spins and no net moment, and the values are for another.", "This is the lowest state found from 20 collinear starts. The list's distances and energies, per Fe, are from rougher runs with fewer k-points, on the structure relaxed from parallel spins. With the two compared states relaxed and with the full k-points, the best other state lies 2.7 meV per Fe higher. The list leaves out further states, from +179 up."]}}